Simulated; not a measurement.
{"formula": "KEuPS4", "space_group": "P2_1/m", "property": "refractive index and optical absorption", "method": {"name": "r²SCAN+rVV10 by independent particles, moved to HSE06's gap, without excitons, local fields, phonons or spin–orbit coupling", "program": "dft", "known_error": "We have no test on magnets, and in our tests on 54 other crystals with direct gaps over 1.2 eV, it missed the refractive index measured below the gap by 3% on average."}, "notes": ["The onsets share the error of HSE06's gap. In our tests on three rock-salt chalcogenides of divalent europium, HSE06's gap was 1 to 1.5 eV narrower than the measured one, and we have no test on its other compounds.", "Coordinates of k are in the reciprocal axes of the conventional cell.", "The remaining notes are on the crystal's structure and ground state.", "r²SCAN can make the volume of a compound of divalent Eu 5% too small.", "r²SCAN puts europium's filled 4f states too high, so the real gap may be much wider than r²SCAN's.", "r²SCAN+rVV10 can choose the wrong magnetic order, or give one to a crystal that really has none."], "caution": "The crystal's structure or ground state is in some doubt; see the notes after the results.", "values": {"refractive_index_at_long_wavelengths": 2.1, "electronic_permittivity": 4.4, "refractive_index_at_589_nm": 2.24, "refractive_index_at_589_nm_by_polarisation": {"at 32° from c": 2.15, "at 14° from a": 2.27, "along b": 2.29}, "birefringence_at_long_wavelengths": 0.083, "birefringence_at_589_nm": 0.141, "abbe_number": null, "onset_of_direct_absorption_at_1_per_μm_eV": 2.31, "onset_above_band_gap_eV": 0.17, "onset_of_direct_absorption_at_10_per_μm_eV": 2.77, "direct_absorption_at_589_nm_per_μm": 0, "efficiency_of_an_ideal_solar_cell_0.5_μm_thick_by_direct_absorption_percent": 15.4}, "structure": {"cell": {"a": 6.431, "b": 6.578, "c": 8.657, "beta": 107.92}, "sites": [["K", "2e", 0.2075, 0.25, 0.4254], ["Eu", "2e", 0.279, 0.25, 0.9576], ["P", "2e", 0.698, 0.25, 0.8005], ["S", "2e", 0.864, 0.25, 0.0452], ["S", "2e", 0.9032, 0.25, 0.6626], ["S", "4f", 0.503, 0.5017, 0.2466]], "relaxed_in": "r²SCAN+rVV10", "starting_structure": "a calculated one from the Open Quantum Materials Database"}, "ground_state": {"method": "r²SCAN+rVV10", "program": "dft", "energy_above_hull_meV_per_atom": 0, "magnetic_order": "ferromagnetic", "kind_of_order_is_decided_in_this_method": false}, "notes_on_the_results": {"notes": ["Every transition is moved up by 1.73 eV, which makes the least direct gap 2.17 eV, as in HSE06. The band gap in HSE06 is 2.14 eV, and without phonons nothing is absorbed between the two.", "The transition across r²SCAN+rVV10's least direct gap, at the zone-boundary point k = (0.5, 0, 0), is forbidden or nearly so: its Kane energy 2|p|²/m is under 0.01 eV. No transition at that point up to 3.0 eV higher has a mean Kane energy of 1 eV.", "The polarisations' onsets lie close together: their spread, from where one reaches 1 per μm to where all do, is 0.04 eV.", "Up to 9 eV, the mean ε₂, smoothed by 0.1 eV, has peaks of 1.5 at 2.8 eV, 1.0 at 3.5 eV, 0.74 at 4.2 eV and 6.8 at 8.6 eV.", "The mean index rises by 0.1607 from 656 to 486 nm, for an Abbe number of 7.7, which doesn't count, since the crystal absorbs at or near those wavelengths.", "Sunlight (AM1.5G) offers 11.7 mA/cm² above the band gap of 2.14 eV, of which a film 500 nm thick on a mirror, with no reflection at its front, absorbs 9.1. With only the radiative loss of a perfect absorber with that gap, a film's efficiency would be 15.4%. That is as uncertain as the absorption near the edge.", "The shift exceeds the gap that it corrects, so the strength of the absorption near the edge is uncertain. Where that absorption is strong, the index is uncertain too, even at long wavelengths. In a magnet one shift for all transitions is crude, and those within an ion's own shell, which colour many such crystals, are missing. Local fields, which are strong in a molecule or a molecular ion, would lower the index most along its bonds, and can halve the birefringence. r²SCAN+rVV10 misplaces the f levels of Eu, so the transitions from or to them are unreliable.", "The remaining notes are on the crystal's structure and ground state.", "The magnetic order is undecided, since the lowest states are too close to rank with confidence."]}, "run_times": {"this_property": ["HSE06 single point with band energies (14 atoms, 24 k-points, bands at 5 k-points, spin-polarised): 53 s on 16 vCPUs (Intel Xeon).", "r²SCAN+rVV10 single point with independent-particle optics (14 atoms, 120 k-points, 60-point k-mesh for the optics, 150 bands, k·p interpolation between the k-points, spin-polarised): 70 s on 16 vCPUs (Intel Xeon).", "r²SCAN+rVV10 single point with independent-particle optics (14 atoms, 120 k-points, 1 k-point for the optics, 42 empty bands, spin-polarised): 72 s on 16 vCPUs (Intel Xeon).", "Together these used 52 vCPU-minutes."]}}